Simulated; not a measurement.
{"material": "F-43m NiMnSb(111) on Pm-3n Nb₃Ge(111)", "family": "joints between two conductors", "design": {"substrate": "Nb3Ge", "film": "NiMnSb", "fit": 1}, "method": "One abrupt interface between two stoichiometric slabs in vacuum, at 0 K, with the film strained to the substrate. Indices are on the axes of each space group's standard setting. Each crystal was relaxed beforehand in r²SCAN+rVV10 in VASP. The learned potential PET-MAD ranked its faces and endings, and with D3 chose the arrangement, and but for magnetic metals and some other magnets set the film's thinning and inner displacements and each slab's far face, which DFT holds as they are. r²SCAN+rVV10 in our DFT code (PAW, 480 eV, dipole correction) relaxed up to 6 Å on each side of the interface, and the same atoms of each slab alone, for up to three pairs of endings. The values are those of the pair with the highest work of separation less the cost of its two cuts, which is the potential's less what the bare slabs gain in DFT.", "check_against_measurements": {"summary": "The works were compared with published values for 30 pairs. The 6 pairs of solid elements, whose values rest on estimated surface energies, were 0.27 J/m² off (root mean square), but the 24 of a metal on a carbide, nitride or boride, mostly measured as liquid drops and then raised by 28% (the median by which the solid metals' calculated surface energies exceed their liquids' measured surface tensions), were 1.3 J/m² too high on average, and their differences hardly beat predicting none (1.15 against 1.26 J/m²). The work functions of 41 faces, nearly all of elements, were 0.31 eV off, and 0.11 eV too low on average. Works between other compounds, and the distance, are unchecked. About a fifth of the library was added after this comparison: most of its magnets, ordered alloys and semimetals, every crystal of over 24 atoms, and those with Pr, Nd or a noble gas.", "properties": {"work of separation": {"bar": "missed, with an error in a change of 1.18 J/m², against a bar of 0.45 and 1.44 for predicting no change", "least_change_taken_as_resolved": "1.45 J/m²"}, "contact potential": {"bar": "missed, with an error in a change of 0.41 eV, against a bar of 0.30 and 0.82 for predicting no change", "least_change_taken_as_resolved": "0.45 eV"}}}, "warnings": ["r²SCAN often makes a magnetic metal's moments too large, as it may NiMnSb's.", "Nothing tests how far the two crystals would react in time, or whether this interface could be grown. Other faces, endings or oxygen contents can give very different values."], "substrate": {"formula": "Nb3Ge", "space_group": "Pm-3n", "lattice_lengths_A": [5.134, 5.134, 5.134], "face": "(111)", "cells_in_the_ending": 1, "outer_planes_before_relaxing": "Ge, Nb₃ at 0.7 Å, Ge at 1.5 Å, Nb₃ at 2.2 Å", "on_the_relaxed_bare_face": "each element's outermost atom lies at a depth of 0.0 Å for Ge and 0.6 Å for Nb", "bare_work_function_eV": 3.98}, "film": {"formula": "NiMnSb", "space_group": "F-43m", "lattice_lengths_A": [5.867, 5.867, 5.867], "face": "(111)", "cells_in_the_ending": 1, "outer_planes_before_relaxing": "Mn, Ni at 0.8 Å, Sb at 1.7 Å", "on_the_relaxed_bare_face": "each element's outermost atom lies at a depth of 0.0 Å for Mn, 0.7 Å for Ni and 1.5 Å for Sb", "note": "The lattice lengths are the unstrained crystal's, and the bare levels the strained film's.", "bare_work_function_eV": 3.71}, "fit": "3 cells of NiMnSb(111) on 1 of Nb₃Ge(111), with [2-1-1] along [10-1], in 45.6 Å² and 68 atoms; the film is strained by +1.0% and +1.0% in the plane and −1.1% along its normal", "values": {"work_of_separation_J_per_m2": 3.23, "shortest_distance_across_A": 2.61, "contact_potential_eV": -0.27}, "standard_errors": {}, "definitions": {"work_of_separation_J_per_m2": "The energy to part the interface into two relaxed slabs, with the film still strained.", "shortest_distance_across_A": "The shortest distance between an atom of the substrate and one of the film.", "contact_potential_eV": "The film's work function less the substrate's, on the bare faces that join."}, "search": ["the learned potential PET-MAD, with D3's dispersion, relaxed 32 placings of 2 pairs of endings, and has a work of separation of 4.46 J/m² for this one", "Nb₃Ge ends, before relaxing and in one cell of its face, in Ge, Nb₃ at 0.7 Å, Ge at 1.5 Å, Nb₃ at 2.2 Å", "NiMnSb ends, before relaxing and in one cell of its face, in Mn, Ni at 0.8 Å, Sb at 1.7 Å", "the potential has no spin, and was given Ti in place of Mn", "in the search, magnetic NiMnSb kept its bulk's structure throughout"], "other_endings": ["in the same DFT with Nb₃Ge ending in Nb₃, Ge at 0.7 Å, Nb₃ at 1.5 Å, Ge at 2.2 Å, which ranks 0.13 J/m² behind: contact potential +0.03 eV and work of separation 3.10 J/m², with a bare work function of 3.68 eV for Nb₃Ge and Ni–Nb nearest across (its joined cell's furthest atom, of Nb, moved 0.19 Å)"], "bonding": "shortest distance across 2.61 Å (Ni–Nb, the film's atom first); contacts within 1.17 times their covalent radii and 0.7 Å of both atoms' shortest: Ni–Nb 6.6 per nm² at 2.61 Å, Mn–Ge 6.6 per nm² at 2.66 Å, Mn–Nb 19.7 per nm² at 2.73–3.20 Å", "magnetism": ["bulk NiMnSb is ferromagnetic, with 3.9 µB on Mn and 4.0 µB for each formula unit, which came lowest from 9 collinear starts in VASP's r²SCAN before it was relaxed, by 77 meV for each magnetic atom; longer and non-collinear orders weren't tried, and the real crystal's may differ", "in our DFT code's spheres, which differ from VASP's, its magnetic atoms nearest the interface have 3.6 µB on Mn, against 4.0 µB on Mn at the bare face; inside the slab they have 3.8 to 3.9 µB on Mn", "with spins started as in the bulk, the joined cell has 47.2 µB, and its parts 50.8"], "moments_of_the_structures_atoms_bohr_magnetons": [-0.01, -0.01, -0.01, -0.0, 0.0, 0.0, 0.0, 0.0, 0.0, 0.0, 0.0, 0.0, 0.01, 0.0, 0.0, 0.0, 0.01, 0.01, 0.01, -0.01, -0.01, -0.01, -0.01, -0.0, 0.02, 0.02, 0.02, 0.01, -0.23, -0.23, -0.23, -0.06, -0.08, 0.19, 3.82, -0.05, 0.23, 3.9, -0.05, 0.21, 3.89, -0.05, 0.26, 3.64, -0.08, 0.19, 3.82, -0.05, 0.23, 3.92, -0.05, 0.24, 3.89, -0.04, 0.26, 3.64, -0.08, 0.19, 3.82, -0.05, 0.23, 3.84, -0.05, 0.18, 3.88, -0.06, 0.26, 3.64], "structure": {"cell_A": [[7.26, 0.0, 0.0], [-3.63, 6.287, 0.0], [0.0, 0.0, 38.4]], "symbols": "Nb Nb Nb Ge Nb Nb Nb Ge Nb Nb Nb Ge Nb Nb Nb Ge Nb Nb Nb Ge Nb Nb Nb Ge Nb Nb Nb Ge Nb Nb Nb Ge Sb Ni Mn Sb Ni Mn Sb Ni Mn Sb Ni Mn Sb Ni Mn Sb Ni Mn Sb Ni Mn Sb Ni Mn Sb Ni Mn Sb Ni Mn Sb Ni Mn Sb Ni Mn", "substrate_atoms": 32, "positions_from_the_learned_potential_A": [[2.98, 4.74, 7.33], [1.68, 0.22, 7.33], [6.24, 1.35, 7.33], [3.63, 2.1, 8.06], [1.0, 5.73, 8.61], [-1.83, 4.29, 8.62], [0.83, 2.57, 8.61], [0.0, 0.0, 9.55], [2.74, 0.49, 10.12], [5.47, 2.13, 10.12], [2.68, 3.67, 10.12], [0.0, 4.19, 10.92], [0.91, 1.6, 11.63], [1.79, 6.28, 11.63], [-2.7, 4.7, 11.63], [3.63, 2.1, 12.36], [-0.91, 2.6, 13.1], [1.83, 4.2, 13.1], [-0.92, 5.77, 13.1], [3.63, 6.29, 13.86], [4.54, 3.67, 14.56], [1.81, 2.09, 14.56], [4.54, 0.52, 14.56], [0.0, 4.19, 15.3], [2.68, 4.68, 16.08], [-1.76, 6.26, 16.07], [-0.91, 1.63, 16.08], [3.63, 2.09, 16.69], [0.81, 5.81, 17.51], [-1.81, 4.08, 17.51], [1.01, 2.67, 17.52], [3.63, 6.29, 17.93], [3.63, 2.09, 31.07], [1.21, 6.29, 30.23], [2.42, 4.19, 29.4], [1.21, 6.29, 27.72], [2.42, 4.19, 26.88], [3.63, 2.09, 26.05], [-1.21, 2.09, 24.37], [3.63, 2.09, 23.54], [1.21, 6.29, 22.7], [3.63, 2.09, 21.03], [1.21, 6.29, 20.19], [-1.21, 2.09, 19.35], [0.0, 4.19, 31.07], [1.21, 2.09, 30.23], [-1.21, 6.29, 29.4], [1.21, 2.09, 27.72], [-1.21, 6.29, 26.88], [0.0, 4.19, 26.05], [2.42, 4.19, 24.37], [0.0, 4.19, 23.54], [1.21, 2.09, 22.7], [0.0, 4.19, 21.03], [1.21, 2.09, 20.19], [2.42, 4.19, 19.35], [-3.63, 6.29, 31.07], [-2.42, 4.19, 30.23], [-1.21, 2.09, 29.4], [-2.42, 4.19, 27.72], [-1.21, 2.09, 26.88], [-3.63, 6.29, 26.05], [-1.21, 6.29, 24.37], [-3.63, 6.29, 23.54], [-2.42, 4.19, 22.7], [-3.63, 6.29, 21.03], [-2.42, 4.19, 20.19], [-1.21, 6.29, 19.35]], "relaxed_positions_A": [[2.98, 4.74, 7.33], [1.68, 0.22, 7.33], [6.24, 1.35, 7.33], [3.63, 2.1, 8.06], [1.0, 5.73, 8.61], [-1.83, 4.29, 8.62], [0.83, 2.57, 8.61], [0.0, 0.0, 9.55], [2.74, 0.49, 10.12], [5.47, 2.13, 10.12], [2.68, 3.67, 10.12], [0.0, 4.19, 10.92], [0.91, 1.6, 11.63], [1.79, 6.28, 11.63], [-2.7, 4.7, 11.63], [3.63, 2.1, 12.36], [-0.92, 2.59, 13.13], [1.84, 4.19, 13.13], [-0.92, 5.79, 13.13], [3.63, 6.28, 13.86], [4.55, 3.71, 14.59], [1.78, 2.08, 14.59], [4.57, 0.49, 14.59], [0.0, 4.19, 15.31], [2.64, 4.7, 16.1], [-1.76, 6.23, 16.1], [-0.89, 1.65, 16.1], [3.63, 2.09, 16.66], [0.79, 5.82, 17.59], [-1.82, 4.06, 17.58], [1.03, 2.69, 17.59], [3.63, 6.29, 17.98], [3.63, 2.09, 31.04], [1.21, 6.29, 30.21], [2.42, 4.19, 29.37], [1.21, 6.29, 27.69], [2.42, 4.19, 26.86], [3.63, 2.09, 26.02], [-1.21, 2.09, 24.35], [3.63, 2.1, 23.48], [1.2, 6.28, 22.7], [3.63, 2.09, 20.91], [1.21, 6.27, 20.12], [-1.25, 1.97, 19.26], [0.0, 4.19, 31.04], [1.21, 2.09, 30.21], [-1.21, 6.29, 29.37], [1.21, 2.09, 27.69], [-1.21, 6.29, 26.86], [0.0, 4.19, 26.02], [2.42, 4.19, 24.35], [0.0, 4.19, 23.46], [1.22, 2.11, 22.7], [0.0, 4.19, 20.82], [1.2, 2.11, 20.13], [2.55, 4.22, 19.26], [-3.63, 6.29, 31.04], [-2.42, 4.19, 30.21], [-1.21, 2.09, 29.37], [-2.42, 4.19, 27.69], [-1.21, 2.09, 26.86], [-3.63, 6.29, 26.02], [-1.21, 6.29, 24.35], [-3.63, 6.29, 23.55], [-2.41, 4.18, 22.7], [-3.63, 6.29, 21.06], [-2.4, 4.2, 20.12], [-1.29, 6.39, 19.26]], "largest_force_eV_per_A": 0.066}, "run_times": ["structure search with the learned potential PET-MAD and D3 (68 atoms): 115 s on 16 vCPUs (AMD EPYC).", "r²SCAN+rVV10 relaxation of a slab in our DFT code, 5 runs (32 to 68 atoms): 50 to 1,732 s each on 16 vCPUs (AMD EPYC, Intel Xeon).", "r²SCAN+rVV10 single point of a slab in our DFT code, 2 runs (68 atoms): 220 to 358 s each on 60 vCPUs (AMD EPYC, Intel Xeon).", "r²SCAN+rVV10 single point of a slab in our DFT code, 3 runs (32 to 36 atoms): 31 to 143 s each on 16 vCPUs (AMD EPYC)."]}